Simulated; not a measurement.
{"material": "amorphous Ge₃₁Se₄₄Te₂₅", "family": "selector and phase-change alloys", "design": {"base": "Se", "second": "Ge", "second_percent": 31, "third": "Te", "third_percent": 25, "fourth": null, "fourth_percent": 0}, "nominal_atomic_percent": {"Ge": 31.0, "Se": 44.0, "Te": 25.0}, "method": "One cell of this glass, which learned potentials quenched from the melt and DFT then relaxed. One cell's values scatter about the glass's. The melts were cooled under a load, which was chosen to bring six trial glasses near their measured densities. So fast a quench leaves more disorder than a real glass has, and the composition may really crystallise or unmix. VASP then calculated the cells in r²SCAN+rVV10 at one k-point, without spin. A cell counts as relaxed if no force is over 0.15 eV/Å. A learned potential proposes how the ions follow a strain or a field, and directions in which it slides are pinned. That can leave one cell's modulus a fifth too high. The moduli are Voigt's averages, an upper bound. Neighbours are counted within 0.4 Å of the sum of their covalent radii but not across four-membered rings, and their means are over the atoms. The mean bond length averages each kind of bond's median. The formation energy is from the elements' crystals and molecules, whose runs had their own cutoff and k-meshes, with no correction. The electrons' responses are plain r²SCAN's. The spectrum is of independent electrons on a finer mesh, with the empty bands raised by HSE06's shift. Tauc's line is fitted where α is 100,000 to 400,000 per cm. The index is at 1550 nm, from that spectrum alone. The index leaves out the defects' absorption, below the Tauc gap or under 0.25 eV in r²SCAN. A nearly gapless cell's index can be a fifth from the others'.", "check_against_measurements": {"summary": "Against measurements on chalcogenide films and glasses, this method's mean error, and its root-mean-square error in a change, were: density 3% low and 4% (32 cases, and 1 with no value); Young's modulus 14% low and 20% (32 cases); index 7% high and 11% (18 cases); dielectric constant κ 4% high and 24% (8 cases, and 2 with no value); Tauc gap 22% low and 29% (27 cases). Over amorphous materials of all sorts, they were 1% high and 2% for 50 bond lengths, and 1% high and 13% for 53 coordination numbers. Between like materials the Tauc gap did no better than predicting no change. There were too few cases to judge dielectric constant κ. No formation energy or thermal conductivity was compared.", "properties": {"density": {"bar": "met", "least_change_taken_as_resolved": "10%"}, "Young's modulus": {"bar": "missed, with an error in a change of 20%, against a bar of 13% and 44% for predicting no change", "least_change_taken_as_resolved": "22%"}, "refractive index": {"bar": "missed, with an error in a change of 11%, against a bar of 3.5% and 22% for predicting no change", "least_change_taken_as_resolved": "13%"}, "mean bond length": {"bar": "missed, with an error in a change of 2.7% among films, against a bar of 2% and 22% for predicting no change", "least_change_taken_as_resolved": "4%"}, "mean coordination number": {"bar": "missed, with an error in a change of 13% (15% among films), against a bar of 10% and 69% for predicting no change", "least_change_taken_as_resolved": "17%"}}, "failed": {"Tauc gap, between like materials": "an error in a change of 29%, against a bar of 9% and 24% for predicting no change"}}, "atoms_in_the_cell": {"Ge": 31, "Se": 44, "Te": 25}, "density_g_per_cm3": 4.598, "youngs_modulus_gpa": 14.908, "mean_coordination": 2.58, "mean_bond_length_angstrom": 2.477, "formation_energy_ev_per_atom": -0.089, "bulk_modulus_gpa": 12.06, "shear_modulus_gpa": 5.761, "failures": [], "structure_from_the_learned_potential": {"cubic_cell_side_angstrom": 14.704, "positions_angstrom": {"Ge": [[8.043, 1.99, 4.736], [13.506, 10.359, 7.115], [11.19, 11.59, 2.371], [9.04, 4.933, 12.687], [2.926, 6.802, 2.368], [6.322, 7.502, 14.393], [3.755, 13.48, 14.372], [6.355, 12.082, 2.774], [4.311, 4.04, 11.623], [13.45, 2.092, 2.755], [0.643, 3.664, 11.804], [11.858, 14.095, 11.353], [14.478, 6.831, 7.59], [6.558, 11.014, 5.938], [9.342, 4.961, 9.035], [11.9, 2.937, 11.457], [13.495, 9.006, 2.466], [7.056, 9.963, 9.394], [6.307, 4.889, 3.003], [1.701, 8.566, 5.338], [13.528, 9.983, 13.949], [9.311, 9.733, 0.301], [10.206, 1.835, 2.717], [3.37, 3.724, 3.444], [1.162, 1.072, 4.352], [8.072, 8.077, 7.336], [1.933, 11.18, 12.168], [2.524, 6.652, 13.023], [5.439, 10.737, 12.79], [6.859, 2.243, 8.153], [1.024, 14.65, 11.962]], "Se": [[3.57, 8.087, 6.643], [13.849, 7.896, 0.249], [14.668, 6.959, 5.236], [2.509, 4.002, 13.312], [4.516, 6.376, 11.527], [11.762, 10.196, 5.549], [13.027, 8.514, 8.551], [11.932, 0.523, 1.8], [9.185, 2.685, 8.462], [5.789, 11.554, 8.158], [10.398, 1.891, 5.08], [2.034, 12.985, 10.624], [2.892, 2.366, 5.322], [0.871, 1.368, 1.987], [10.256, 3.975, 1.698], [7.987, 1.079, 2.517], [6.841, 0.729, 6.314], [4.506, 11.188, 4.646], [4.228, 6.357, 0.434], [7.465, 10.109, 11.725], [1.018, 1.765, 10.396], [13.628, 13.991, 12.975], [8.028, 5.917, 10.732], [13.483, 3.193, 13.2], [12.174, 1.214, 9.86], [6.217, 7.799, 8.78], [11.202, 10.364, 13.266], [2.503, 0.696, 13.662], [5.185, 2.932, 2.102], [5.454, 13.11, 12.731], [7.586, 4.304, 4.926], [14.604, 10.022, 11.8], [3.626, 3.105, 9.523], [7.316, 8.837, 5.229], [9.794, 2.675, 12.437], [9.487, 6.227, 7.01], [13.743, 1.862, 5.106], [6.112, 2.715, 12.413], [10.755, 9.244, 2.367], [9.229, 9.813, 8.454], [7.83, 12.62, 4.837], [1.084, 10.468, 6.59], [3.686, 9.726, 11.484], [2.168, 11.673, 14.457]], "Te": [[7.777, 6.704, 1.823], [1.345, 4.729, 2.121], [8.364, 13.752, 9.776], [11.516, 12.052, 9.817], [5.305, 4.321, 7.996], [10.999, 6.351, 13.715], [13.669, 11.636, 1.316], [7.031, 4.322, 14.228], [2.116, 6.876, 8.749], [9.428, 13.894, 12.352], [1.166, 13.309, 5.134], [3.849, 13.437, 5.749], [13.142, 4.534, 7.614], [2.066, 9.201, 2.821], [9.168, 12.388, 1.005], [11.858, 5.224, 9.968], [12.686, 4.561, 2.33], [4.448, 14.129, 2.048], [5.674, 10.015, 0.538], [5.991, 0.486, 9.892], [0.338, 6.076, 10.95], [11.906, 12.616, 4.676], [11.111, 8.285, 11.76], [4.368, 5.976, 4.471], [13.503, 12.782, 8.055]]}}, "structure_relaxed_by_dft": {"cubic_cell_side_angstrom": 14.767, "positions_angstrom": {"Ge": [[8.044, 2.065, 4.878], [13.453, 10.122, 7.22], [11.206, 11.449, 2.406], [8.978, 5.0, 12.845], [2.833, 6.889, 2.368], [6.33, 7.494, 14.515], [3.838, 13.488, 14.283], [6.575, 11.9, 2.699], [4.314, 4.113, 11.682], [13.38, 1.956, 2.653], [0.657, 3.745, 11.827], [11.984, 14.36, 11.569], [0.001, 6.529, 7.467], [6.603, 11.103, 5.974], [9.452, 5.13, 9.215], [11.939, 3.2, 11.55], [13.721, 9.019, 2.456], [7.138, 10.049, 9.411], [6.207, 4.931, 3.2], [1.732, 8.79, 5.342], [13.433, 9.982, 14.006], [9.47, 9.619, 0.225], [10.155, 1.884, 2.771], [3.216, 3.76, 3.404], [1.114, 0.945, 4.169], [8.246, 8.191, 7.359], [1.828, 11.268, 12.194], [2.528, 6.752, 13.007], [5.35, 10.684, 12.721], [6.913, 2.406, 8.328], [1.065, 0.029, 12.072]], "Se": [[3.657, 8.41, 6.612], [14.006, 7.925, 0.224], [0.196, 7.022, 5.139], [2.503, 4.083, 13.362], [4.614, 6.441, 11.652], [11.752, 9.889, 5.584], [13.181, 8.187, 8.528], [11.751, 0.536, 1.641], [9.248, 2.861, 8.575], [5.91, 11.7, 8.21], [10.418, 1.978, 5.133], [1.932, 13.088, 10.67], [2.674, 2.384, 5.24], [0.798, 1.433, 1.824], [10.292, 4.046, 1.806], [7.901, 1.188, 2.64], [6.92, 0.823, 6.526], [4.549, 11.204, 4.683], [4.19, 6.355, 0.51], [7.423, 10.046, 11.753], [0.971, 1.807, 10.472], [13.768, 14.237, 13.199], [7.995, 5.978, 10.882], [13.558, 3.466, 13.28], [12.227, 1.387, 10.025], [6.347, 7.887, 8.741], [11.2, 10.324, 13.283], [2.718, 0.737, 13.643], [5.156, 2.96, 2.25], [5.399, 13.039, 12.541], [7.555, 4.398, 5.082], [14.505, 10.198, 11.867], [3.587, 3.21, 9.567], [7.483, 8.969, 5.243], [9.873, 2.804, 12.576], [9.61, 6.307, 7.109], [13.65, 1.27, 4.919], [6.089, 2.759, 12.515], [10.86, 9.097, 2.31], [9.34, 9.964, 8.512], [7.744, 12.807, 4.837], [0.924, 10.583, 6.647], [3.525, 9.76, 11.424], [2.126, 11.808, 14.465]], "Te": [[7.633, 6.759, 2.063], [1.24, 4.776, 2.016], [8.482, 13.98, 9.924], [11.47, 12.264, 10.122], [5.267, 4.398, 8.046], [10.781, 6.474, 14.025], [13.672, 11.652, 1.31], [7.008, 4.268, 14.389], [2.332, 7.023, 8.621], [9.511, 13.962, 12.502], [1.46, 13.334, 5.006], [4.198, 13.644, 5.437], [13.893, 4.179, 7.366], [2.143, 9.382, 2.791], [9.193, 12.361, 1.081], [11.986, 5.367, 9.984], [12.686, 4.492, 2.608], [4.805, 13.96, 1.84], [5.532, 10.031, 0.426], [6.043, 0.594, 9.994], [0.514, 6.115, 10.847], [11.816, 12.33, 4.809], [11.451, 7.77, 11.722], [4.133, 5.94, 4.576], [13.292, 12.576, 8.098]]}}, "run_times": ["melt and quench on a learned NEP in LAMMPS, and an anneal on PET-MAD-S 1.6, 6 runs (100 atoms): 1,242 to 1,302 s each on 4 vCPUs (AMD EPYC).", "r²SCAN+rVV10 relaxation in VASP, 6 runs (100 atoms): 890 to 2,050 s each on 16 vCPUs (AMD EPYC, Intel Xeon).", "r²SCAN response to a field in VASP, 4 runs (100 atoms): 1,478 to 4,305 s each on 16 vCPUs (AMD EPYC, Intel Xeon).", "r²SCAN+rVV10 force constants in VASP, 4 runs (100 atoms): 478 to 943 s each on 16 vCPUs (AMD EPYC, Intel Xeon).", "r²SCAN+rVV10 elastic constants in VASP, 6 runs (100 atoms): 647 to 2,067 s each on 16 vCPUs (AMD EPYC, Intel Xeon).", "HSE06 levels in VASP, 4 runs (100 atoms): 209 to 350 s each on 16 vCPUs (AMD EPYC).", "r²SCAN optical spectrum in VASP, 4 runs (100 atoms): 425 to 1,311 s each on 16 vCPUs (AMD EPYC, Intel Xeon)."]}